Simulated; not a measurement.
{"formula": "Ag7Zn3Ga2", "space_group": "Fmmm", "property": "Bader charges", "method": {"name": "r²SCAN, with Bader's analysis of the density", "program": "our DFT code", "known_error": "In our tests on over 100 crystals, our DFT code's and VASP's mean charges of an element differed by 0.01 e in the median, and by about 0.3 e at most, in perchlorates, where our DFT code's match a calculation with all the electrons."}, "notes": ["Sites are numbered by element in the order of the structure's list, and are given only where an element's atoms differ by 0.05 e or more.", "A Bader charge is not an oxidation state: in a salt it's usually smaller, and in an alloy it also counts how the atoms share the space.", "Our own script averages the atoms' charges, and gives any maximum of the density on a bond between two like atoms of a non-metal or metalloid to those atoms.", "Electrons between the atoms, as in an electride, count as an atom's unless the density has a maximum there."], "values": {"mean_charges_e": {"Ag": -0.16, "Zn": 0.29, "Ga": 0.14}, "charges_of_unlike_sites_e": {"Ag1": -0.11, "Ag2": -0.2, "Ag3": -0.16}, "mean_basin_volumes_Å3": {"Ag": 17.5, "Zn": 13.8, "Ga": 15.8}}, "structure": {"cell": {"a": 5.723, "b": 7.935, "c": 17.184}, "sites": [["Ag", "4a", 0, 0, 0], ["Ag", "8f", 0.25, 0.25, 0.25], ["Ag", "16j", 0.25, 0.25, 0.0844], ["Zn", "4b", 0, 0, 0.5], ["Zn", "8i", 0, 0, 0.1657], ["Ga", "8i", 0, 0, 0.3337]], "relaxed_in": "r²SCAN", "starting_structure": "a calculated one from the Alexandria database"}, "ground_state": {"method": "r²SCAN", "program": "our DFT code", "energy_above_hull_meV_per_atom": 50, "magnetic_order": "none"}, "notes_on_the_results": {"notes": ["The remaining notes are on the crystal's structure and ground state.", "The crystal's relaxation began in space group C2/m with 12 atoms in the primitive cell, and ended within 0.03 Å of the higher symmetry of space group Fmmm."]}, "run_times": {"this_property": ["Our DFT code, r²SCAN single point with Bader charges (12 atoms, 432 k-points): 25 s on 16 vCPUs (Intel Xeon)."]}}